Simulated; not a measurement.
{"material": "amorphous TiO₂", "defect": "Al in place of Ti", "method": "These results are calculated by density functional theory, in the hybrid HSE06 unless a key names another functional. The film is modelled by 6 periodic cells, with no surface, which were chosen from 8 for a low energy and a wide gap. First the learned potential PET-MAD-S 1.6 quenched them from the melt at about 50 K/ps, with springs to keep hot anions from pairing. r²SCAN then aged each by keeping whichever of over 100 local disturbances lowered it, and r²SCAN+rVV10 relaxed it to zero stress. Plain r²SCAN then relaxed its atoms once more. Each site is a random Ti atom of a cell. The film only relaxes about the defect, and isn't melted or annealed with it, so an impurity that was there during growth may be bonded otherwise. Our plane-wave PAW DFT code relaxed each charge at fixed volume and spin, first in r²SCAN (500 eV) from distorted starts and from the neighbouring charges' structures, and then in HSE06 (450 eV) from the best of those, at Γ. Spin–orbit coupling and zero-point motion are left out. Charged cells have Kumagai and Oba's correction, and vertical levels that of Gake et al., both in our own code, with the film's dielectric constants from perturbation theory in r²SCAN, at Γ in one to three of its cells.", "known_error": "In our tests, mostly on vacancies, H and main-group guests in oxides and nitrides, a site's thermodynamic level in HSE06 moved by 0.05 eV in VASP at the same structures (root mean square), by 0.2 in a cell four times as large, and by 0.2 with 60% more starts, which moved a mean of six sites by 0.1. Most hardly moved, and a few by 1 eV or more. Those starts moved HSE06's vertical levels by 0.4 eV, and formation energies in both HSE06 and r²SCAN by 0.2, apart from two sites in Si₃N₄. Where we compared them, HSE06's gaps of such cells lay from about 1.5 eV under measured ones (SiO₂ and AlN) to about 1 over (Nb₂O₅), so whether a level near an edge is in a real film's gap isn't settled.", "check_against_measurements": "In HSE06, eleven vertical levels in amorphous oxides were 0.9 eV from measured absorption, photoemission and detrapping energies (root mean square), which misses our bar of 0.6, though an absorption also has the attraction that these leave out. The error in a change was 1.2 eV, against 2.1 for predicting none. HSE06's thermodynamic levels in two silicate glasses failed against redox potentials in melts: under 80% of pairs were in order, and changes were worse than predicting none. A melt compensates each charge and these cells don't, and the errors follow the defect's charge, by about 1 eV for each unit.", "definitions": "A level is the Fermi level at which two relaxed charges are equal in energy, whatever barrier lies between them. A vertical level keeps the atoms of its first charge, and has no attraction between electron and hole. Each method's edges are its own highest filled and lowest empty levels of the same cell with nothing added. They can be tail states, and they and the film's own traps can lie on the miscoordinated atoms that a fast quench leaves. U is the level at which a charge gains an electron less that at which it loses one. It is given only at sites where every carrier is on or beside the defect, and the spin on the Al changes in both steps with no bond between anions made or broken, so its mean needn't be the difference of the mean levels. A carrier counts as spread if under about half of it lies in a sphere of 15 atoms' volume. So small a cell can't hold a shallow, hydrogen-like state. A state with no unpaired electron is spin-restricted. Each method has its own state of each charge, which is the lowest that it found, except that one with a spread carrier has to be 0.7 eV lower to count, and one with a carrier trapped elsewhere 0.5 eV. Charges that weren't tried can be lower, as the film itself can trap further carriers. A bond is any contact within 0.45 Å of the covalent radii's sum that no third atom bridges at over 80°. Formation energies have the Fermi level at the method's own valence edge, and exchange atoms with fcc Al and ω-Ti. They leave out what the glass itself gained, where undoing the defect shows a gain. If the Al held all the change, its formal valence would be the charge plus 4. An atom's spin or share is that in its Voronoi cell.", "charges_tried": ["0", "−1"], "site": "4 of 6", "place_angstrom": [9.67, 3.01, 10.75], "bonds_of_the_Ti_that_was_there_in_r2scan": "O at 1.81, O at 1.88, O at 1.97, O at 2.00, O at 2.05, O at 2.17 Å", "the_host_cells_atoms_by_number_of_bonds_in_r2scan": {"O": {"2": 16, "3": 46, "4": 10}, "Ti": {"4": 2, "5": 7, "6": 22, "7": 5}}, "structure_before_relaxing_made_from_the_r2scan_host": {"lattice_angstrom": [[10.589, 0.21, 0.247], [0.209, 10.843, 0.093], [0.248, 0.098, 10.787]], "positions_angstrom": {"O1": [4.36, 4.48, 0.69], "O2": [4.4, 3.55, 3.91], "O3": [6.6, 5.68, 9.8], "O4": [8.26, 1.69, 6.59], "O5": [0.23, 1.23, 9.55], "O6": [7.53, 3.65, 0.26], "O7": [5.27, 7.75, 9.95], "O8": [6.3, 8.4, 4.4], "O9": [2.71, 1.0, 9.96], "O10": [9.65, 1.86, 1.42], "O11": [5.15, 6.38, 3.42], "O12": [9.17, 4.1, 5.79], "O13": [9.73, 1.47, 4.36], "O14": [2.16, 7.64, 7.29], "O15": [6.7, 1.44, 4.33], "O16": [5.92, 8.26, 1.43], "O17": [1.65, 4.91, 0.65], "O18": [1.21, 3.0, 5.16], "O19": [9.97, 8.36, 7.82], "O20": [5.02, 11.01, 8.32], "O21": [1.53, 2.36, 2.55], "O22": [9.52, 4.67, 0.93], "O23": [6.15, 6.33, 6.13], "O24": [5.36, 10.74, 5.59], "O25": [3.48, 8.51, 4.7], "O26": [8.58, 3.46, 3.26], "O27": [1.55, 10.95, 1.4], "O28": [8.72, 2.81, 9.04], "O29": [8.7, 8.13, 2.75], "O30": [2.65, 4.91, 3.05], "O31": [4.94, 8.17, 7.07], "O32": [1.84, 6.01, 9.26], "O33": [10.25, 10.26, 3.14], "O34": [4.23, 5.68, 8.46], "O35": [10.91, 2.48, 7.53], "O36": [5.1, 2.55, 6.89], "O37": [10.17, 9.68, 0.49], "O38": [9.34, 7.13, 9.93], "O39": [0.26, 6.91, 0.8], "O40": [6.67, 3.71, 5.25], "O41": [6.74, 1.2, 0.63], "O42": [2.88, 9.31, 10.65], "O43": [2.73, 1.71, 7.47], "O44": [11.11, 8.79, 5.41], "O45": [5.82, 2.89, 9.52], "O46": [7.45, 5.16, 7.65], "O47": [3.3, 1.69, 4.91], "O48": [8.9, 10.67, 8.82], "O49": [8.42, 9.99, 5.31], "O50": [7.3, 6.3, 1.31], "O51": [4.2, 1.84, 1.37], "O52": [4.95, 10.31, 0.23], "O53": [2.67, 10.22, 6.71], "O54": [0.58, 3.67, 9.79], "O55": [10.02, 5.3, 8.28], "O56": [1.89, 4.13, 7.5], "O57": [6.98, 10.3, 2.7], "O58": [10.8, 6.26, 3.55], "O59": [3.26, 3.32, 9.47], "O60": [7.68, 5.84, 3.73], "O61": [0.97, 5.72, 5.89], "O62": [1.43, 8.18, 2.59], "O63": [10.82, 11.07, 6.74], "O64": [1.62, 10.93, 4.31], "O65": [6.15, 3.85, 2.23], "O66": [8.93, 6.74, 6.02], "O67": [0.88, 9.55, 8.85], "O68": [3.35, 6.85, 1.35], "O69": [7.35, 7.69, 8.48], "O70": [3.64, 5.91, 5.79], "O71": [7.95, 9.17, 10.67], "O72": [3.68, 9.83, 2.31], "Ti73": [6.67, 10.25, 0.93], "Ti74": [4.72, 7.19, 5.14], "Ti75": [4.5, 4.93, 2.55], "Ti76": [3.33, 4.97, 10.17], "Ti77": [9.33, 1.34, 7.91], "Ti78": [10.54, 7.0, 5.12], "Ti79": [0.19, 1.1, 2.45], "Ti80": [3.29, 0.39, 0.86], "Ti81": [7.06, 7.41, 10.6], "Ti82": [7.59, 5.26, 5.56], "Ti83": [10.26, 8.7, 2.05], "Ti84": [5.87, 6.61, 8.03], "Ti85": [2.47, 3.14, 3.86], "Ti86": [4.48, 9.92, 6.96], "Ti87": [1.69, 1.22, 5.97], "Ti88": [2.62, 5.83, 7.33], "Ti89": [1.63, 6.22, 1.99], "Ti90": [8.24, 2.57, 4.84], "Ti91": [4.11, 8.37, 0.59], "Ti92": [1.15, 9.03, 7.07], "Ti93": [7.24, 4.03, 9.18], "Ti94": [2.43, 9.41, 3.56], "Ti95": [5.74, 2.72, 0.76], "Ti96": [8.95, 6.79, 8.0], "Ti97": [1.48, 10.5, 10.35], "Ti98": [6.82, 10.24, 4.49], "Ti99": [10.8, 4.31, 6.84], "Ti100": [9.6, 9.2, 9.55], "Ti101": [10.9, 5.87, 10.48], "Ti102": [1.59, 2.42, 8.87], "Ti103": [5.2, 2.29, 5.07], "Ti104": [4.44, 1.93, 8.4], "Ti105": [7.01, 7.44, 2.92], "Ti106": [10.11, 10.49, 5.02], "Ti107": [7.96, 4.62, 2.05], "Al108": [9.67, 3.01, 10.75]}}, "gap_in_hse06_ev": 4.23, "gap_in_r2scan_ev": 2.96, "levels": [{"charges": "0/−1", "above_valence_edge_in_hse06_ev": 0.93, "below_conduction_edge_in_hse06_ev": 3.31, "above_valence_edge_in_r2scan_ev": 0.26, "notes_on_hse06": ["Here the spin changes on the atoms beside the Al, and hardly on the Al itself."]}], "vertical_levels": [{"from_charge": "0", "to_charge": "−1", "above_valence_edge_in_hse06_ev": 2.48, "below_conduction_edge_in_hse06_ev": 1.75}], "states_in_hse06": [{"charge": "0", "unpaired_electrons": 1, "carriers": "on or beside the defect", "lowest_of_the_charges_tried_at_fermi_levels": "below 0.93 eV", "formation_energy_in_r2scan_ev": 3.18, "bonds_of_the_added_Al": "O at 1.75, O at 1.81, O at 1.86, O at 1.88, O at 1.99 Å", "atoms_with_most_spin": [{"atom": "O22", "spin": 0.79, "from_the_added_atom_angstrom": 2.0, "bonds": "Al at 1.99, Ti at 2.01, Ti at 2.21 Å"}, {"atom": "O6", "spin": 0.17, "from_the_added_atom_angstrom": 1.9, "bonds": "Al at 1.88, Ti at 1.99, Ti at 2.10, Ti at 2.24 Å"}], "other_minima": [{"uncorrected_energy_over_this_in_hse06_ev": -0.18, "unpaired_electrons": 1, "carriers": "some trapped elsewhere in the film"}, {"uncorrected_energy_over_this_in_hse06_ev": 0.37, "unpaired_electrons": 1}], "unpaired_electrons_tried_in_either_method": [1], "starts": {"HSE06": 4, "r²SCAN": 10}, "largest_force_ev_per_angstrom": 0.022, "relaxed_positions_of_atoms_that_moved_over_0.15_angstrom": {"O5": [0.37, 1.08, 9.34], "O15": [6.64, 1.44, 4.47], "O24": [5.36, 10.53, 5.65], "O67": [0.91, 9.38, 8.89], "Ti107": [7.81, 4.58, 2.2]}}, {"charge": "−1", "unpaired_electrons": 0, "lowest_of_the_charges_tried_at_fermi_levels": "above 0.93 eV", "formation_energy_in_r2scan_ev": 3.45, "correction_included_in_hse06_ev": 0.14, "bonds_of_the_added_Al": "O at 1.77, O at 1.82, O at 1.88, O at 1.89, O at 1.91 Å", "unpaired_electrons_tried_in_either_method": [0], "starts": {"HSE06": 1, "r²SCAN": 7}, "largest_force_ev_per_angstrom": 0.033, "relaxed_positions_of_atoms_that_moved_over_0.15_angstrom": {"O5": [0.4, 1.04, 9.28], "O10": [9.69, 1.92, 1.24], "O24": [5.36, 10.54, 5.64], "O67": [0.9, 9.37, 8.9], "O68": [3.37, 6.89, 1.5], "Ti79": [0.09, 1.14, 2.28], "Al108": [9.56, 3.23, 10.8]}}]}